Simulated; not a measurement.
{"formula": "LaF3", "space_group": "P6_3/mmc", "property": "large polarons", "method": {"name": "r²SCAN, by Fröhlich's model and Feynman's solution of it, from the band masses, the Born charges and the vibrations at Γ", "program": "dft", "known_error": "In our tests on six simple semiconductors and halides, the electrons' coupling lay within 20% of the value that follows from measurements in five (listed by Devreese, arXiv:cond-mat/0004497) and was half of it in CuCl (whose measured phonon we took from memory), and holes, edges of d or f bands and compounds of Pb, Bi or Po weren't tested."}, "notes": ["Masses are in electron masses, at the polar phonons' energy from each band edge, and α is the Fröhlich coupling. The model leaves out short-range forces, which can trap a carrier whatever its α.", "The remaining notes are on the crystal's structure and ground state.", "A real form can lie above another if it is made at high pressure or temperature. DFT can also misrank two forms, as r²SCAN puts rutile above anatase, and hcp Co above bcc.", "The gap of a halide in r²SCAN is typically 25 to 35% too narrow, by our tests."], "caution": "Some of these results are doubtful; see the notes after them.", "structure": {"cell": {"a": 4.159, "c": 7.341}, "sites": [["La", "2c", "1/3", "2/3", 0.25], ["F", "2b", 0, 0, 0.25], ["F", "4f", "1/3", "2/3", 0.58]], "relaxed_in": "r²SCAN", "starting_structure": "a calculated one from the Materials Project"}, "values": {"electron_frohlich_coupling": 22.3, "electron_polaron_binding_meV": null, "electron_polaron_mass_m_e": null, "hole_frohlich_coupling": 7.18, "hole_polaron_binding_meV": null, "hole_polaron_mass_m_e": null, "mean_longitudinal_polar_phonon_meV": 50}, "ground_state": {"method": "r²SCAN", "program": "dft", "energy_above_hull_meV_per_atom": 19, "magnetic_order": "none"}, "notes_on_the_results": {"notes": ["ε∞ is 2.76 and ε₀ is 16.3, and 1/ε∞ − 1/ε₀, as a mean over directions, is 0.301. The longitudinal polar modes that screen most lie between 36 and 57 meV.", "Electrons, at K: the conductivity mass is 17, and α uses ⟨√m⟩² = 20, over 2 bands. Summed over the polar modes, α is 22.26, and with a mean phonon of 50 meV the length √(ħ/2mω) is 2.0 Å. The polaron is bound by 2770 meV, and its mass is 110000. The bands' mixing, which is left out, would make the polaron heavier. By direction and band, the masses run from about 8.7 to 110 or more, so one mass stands for them only roughly. The polaron's binding and mass count as no value, since so strongly coupled a carrier may well trap itself and hop, which a large polaron's model doesn't describe.", "Holes, at Γ: the conductivity mass is 1.4, and α uses ⟨√m⟩² = 2.0. Summed over the polar modes, α is 7.18, and with a mean phonon of 50 meV the length √(ħ/2mω) is 6.1 Å. The polaron is bound by 416 meV, and its mass is 220. With the band's anisotropy, the coupling is taken to add to the polaron's mass as α = 10.72 would in a round band. By direction and band, the masses run from about 0.52 to 5.8 or more, so one mass stands for them only roughly. The polaron's binding and mass count as no value, since so strongly coupled a carrier may well trap itself and hop, which a large polaron's model doesn't describe.", "The remaining notes are on the crystal's structure and ground state.", "The crystal lies 19 meV per atom above another structure of this formula, a measured one (COD 9017319) in space group P-3c1."]}, "run_times": {"this_property": ["r²SCAN DFPT Γ-point phonons, permittivity and Born charges with their ground state (8 atoms, 108 k-points, further k-points of its own for the field's response): 25 s on 4 vCPUs (AMD EPYC).", "r²SCAN single point with band energies, 2 runs (8 atoms, 108 k-points): 7 s (bands at 42 k-points) and 8 s (bands at 56 k-points) on 4 vCPUs (AMD EPYC).", "Together these used 2.7 vCPU-minutes."]}}